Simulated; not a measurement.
{"step": "Mo(CH2CHCH)Cp(CO)2* → MoCp(CO)2* + CH2CHCH*", "abbreviations": {"Cp": "cyclopentadienyl, C5H5"}, "face": "Mo(110)", "about": "Part of a network of reactions for the thermal atomic layer deposition of Mo on itself. The slab was cut from the crystal at rev-vdW-DF2's lattice (a = 3.149 Å), and is 6.7 Å thick, with its lowest 50% of atoms held. In rev-vdW-DF2's tests of this slab with Cl, CO and an adatom, a finer k-mesh than the energies' moved an energy of adsorption by up to 0.03 eV (1.5%), a wider cell (where the site was the same) by 0.02 eV (0.8%), and more held layers by 0.02 eV (0.9%), where the percentages are of those energies' mean size. ", "method": "Plane-wave PAW DFT in our DFT code. rev-vdW-DF2 made the structures and vibrations, from starts that learned potentials proposed, and r²SCAN+rVV10, optB88-vdW and RPBE are single points on those structures. optB88-vdW is close kin to rev-vdW-DF2, so their agreement shows little, and RPBE has no dispersion, so it binds large fragments too weakly. A star marks what is adsorbed. Each fragment is alone in its cell on a clean face, where a film that grows is crowded and rough. Energies are electronic, with no zero-point energy unless they say so. The slab is Mo100, with its lowest 50 atoms held, in a cell of 1.75 nm² by 25 Å, with a dipole correction. Its k-mesh is 2×2 shifted for structures and 3×3 for energies, which are extrapolated from a Gaussian smearing of 0.2 eV. Each energy had a search for lower electronic states. rev-vdW-DF2's also tested for a magnet, and the other methods have spin only where it found one. Wavenumbers are with the slab held still, so by the reduced mass the stretch of a bond to one of its atoms is too low, by up to about half where that atom is much the lighter. Reactants and products are each at their lowest found, and apart, from runs that aren't among those timed here. Atoms count as bonded within 1.22 times the sum of their covalent radii plus 0.1 Å, and hollows of different stacking aren't told apart.", "search": "The learned potential PET-MAD began 32 scans, and refined the lowest, which it also tried at 24 other places. Another learned potential climbed from 32 copies of the lowest tops. DFT tried 2 of the lowest paths, and a lower one may exist. Moves between sites and conformers are taken to be faster than the step. One calculator jumped between all these structures, which is the likely cause of any warning on its trajectory's energy.", "known_errors": ["Against 15 barriers of small molecules on Ru, Rh, Ir and NiAl, derived from measurements (three are those of functionals that match molecular beams, one of them RPBE), the mean absolute error was 0.41 eV (46% of the mean size) in rev-vdW-DF2, 0.50 (55%) in r²SCAN+rVV10, 0.35 (39%) in optB88-vdW and 0.16 (18%) in RPBE. On average rev-vdW-DF2 put the 7 from the gas 0.56 eV (77%) too low, the 5 splittings on the surface 0.29 eV (31%) too low and the 3 recombinations 0.28 eV (22%) too high. In rev-vdW-DF2, 29 differences between them of over 0.2 eV (0.87 on average) were 58% off, and 86% had the right sign. So rev-vdW-DF2 missed our pass mark (0.2 eV and 25%, with differences under 50% off and 85% right in sign). RPBE met it. Trends between faces are barely tested. No measured case had a halogen, a precursor or a large ligand, or was on Mo or a silicide.", "In all 26 whole reactions that were checked against tabulated enthalpies (of metal halides, carbonyls and RuO₄), all four methods put the way from the gaseous precursor to the film too far uphill, by a mean 1.6 to 1.9 eV a molecule (47% to 57% of the mean size). Their spread doesn't show this error, and how it's shared among the steps is unknown.", "A random 162 steps were searched again on PET-MAD alone, about three times as hard and from another seed. In rev-vdW-DF2 its top was over 0.1 eV lower (about 14% of a typical barrier) in 24, and that much higher in 11. Only 10 of the lower ones were converged saddles that lead to the products, and those were at most 0.5 eV lower.", "As a test of the program alone, VASP made r²SCAN+rVV10 single points on the same structures for 1099 steps of smaller fragments without spin. Its barriers differed from our DFT code's by a mean 0.004 eV (0.6% of their mean size), and by at most 0.03."], "outcome": "The top is a saddle that was converged on DFT's forces, with a negative curvature along its mode. DFT relaxations from its two sides gave the structures before and after it. Those could stop at 0.05 eV/Å, so either may be a shelf and no true minimum.", "top_above_the_reactants_eV": {"rev-vdW-DF2": 0.45, "r²SCAN+rVV10": 0.42, "optB88-vdW": 0.45, "RPBE": 0.44, "range": "0.03 eV, 7% of their mean size (0.03 eV without RPBE)"}, "reaction_energy_eV": {"rev-vdW-DF2": -0.57, "r²SCAN+rVV10": -0.7, "optB88-vdW": -0.56, "RPBE": -0.66, "range": "0.14 eV, 22% of their mean size (0.14 eV without RPBE)", "signs": "agree"}, "rates": {"about": "By transition-state theory, at kT/h over the highest in free energy of the top and the two sides, with no tunnelling, diffusion or count of equivalent paths. Where two fragments meet, a constant is per site, and is to be multiplied by both coverages. The adsorbate's atoms vibrate harmonically on a rigid slab, with imaginary modes and those under 50 cm⁻¹ raised to that, which understates the entropy of what is loosely bound.", "°C": [200, 300, 400], "forward": {"rev-vdW-DF2_zero_point_change_to_the_top_eV": -0.05, "rev-vdW-DF2_prefactor_over_the_top_at_300_°C_per_s": "1.5e+13", "log10_rate_constant_per_s": {"rev-vdW-DF2": [8.9, 9.7, 10.3], "r²SCAN+rVV10": [9.2, 10.0, 10.5], "optB88-vdW": [8.9, 9.7, 10.3], "RPBE": [8.9, 9.7, 10.3], "range": [0.3, 0.3, 0.2], "range_without_RPBE": [0.3, 0.3, 0.2]}}, "backward": {"rev-vdW-DF2_zero_point_change_to_the_top_eV": -0.02, "rev-vdW-DF2_prefactor_over_the_top_at_300_°C_per_s": "7.0e+12", "log10_rate_constant_per_s": {"rev-vdW-DF2": [2.1, 4.0, 5.4], "r²SCAN+rVV10": [1.1, 3.2, 4.7], "optB88-vdW": [2.2, 4.1, 5.5], "RPBE": [1.2, 3.3, 4.7], "range": [1.1, 0.9, 0.8], "range_without_RPBE": [1.1, 0.9, 0.8]}}}, "in_rev-vdW-DF2": {"apart": {"Mo(CH2CHCH)Cp(CO)2*": "Mo to 3 Mo; C to 3 Mo (×3); H to 1 Mo; C to 1 Mo; C to 2 Mo; O to 2 Mo; O to 1 Mo", "MoCp(CO)2*": "Mo to 4 Mo; C to 3 Mo (×2); O to 2 Mo (×2)", "CH2CHCH*": "C to 3 Mo; H to 1 Mo (×2); C to 1 Mo; C to 2 Mo"}, "along_the_path": {"before": {"eV_against_the_top_on_the_structures_mesh": -0.41, "parting_Mo1–C12_Å": 2.54, "bonded": "Mo to 3 Mo; C to 3 Mo (×3); H to 1 Mo; C to 1 Mo; C to 2 Mo; O to 2 Mo (×2)"}, "top": {"eV_against_the_top_on_the_structures_mesh": 0.0, "parting_Mo1–C12_Å": 3.54, "bonded": "Mo to 4 Mo; C to 3 Mo (×3); C to 1 Mo; C to 2 Mo; O to 2 Mo (×2)"}, "after": {"eV_against_the_top_on_the_structures_mesh": -0.44, "parting_Mo1–C12_Å": 4.08, "bonded": "Mo to 3 Mo; C to 3 Mo (×4); H to 1 Mo (×2); C to 1 Mo; O to 2 Mo (×2)"}}, "at_the_top": {"bonds_to_the_slab_Å": {"Mo1–Mo(s)": [2.71, 2.77, 2.81, 3.42], "C12–Mo(s)": [2.15, 2.21, 2.62], "C14–Mo(s)": [2.24], "C16–Mo(s)": [2.35, 2.53], "C19–Mo(s)": [2.17, 2.26, 2.3], "O20–Mo(s)": [2.15, 2.34], "C21–Mo(s)": [2.16, 2.23, 2.31], "O22–Mo(s)": [2.15, 2.31]}, "own_bonds_Å": {"Mo1–C2": 2.36, "Mo1–C4": 2.35, "C2–C4": 1.42, "Mo1–C6": 2.34, "C4–C6": 1.43, "Mo1–C8": 2.36, "C6–C8": 1.43, "Mo1–C10": 2.37, "C2–C10": 1.43, "C8–C10": 1.42, "C12–H13": 1.14, "C12–C14": 1.43, "C14–C16": 1.46, "Mo1–C19": 2.05, "C19–O20": 1.36, "Mo1–C21": 2.03, "C21–O22": 1.36}, "bader_charge_e": -2.89, "bader_charges_e": {"Mo1": 1.02, "C2": -0.14, "C4": -0.1, "C6": -0.12, "C8": -0.11, "C10": -0.14, "C12": -0.68, "C14": -0.13, "C16": -0.34, "C19": -0.24, "O20": -1.07, "C21": -0.24, "O22": -1.08}, "work_function_eV": {"clean": 4.84, "with_it": 4.21}, "d_band_centre_of_the_bonded_atoms_when_clean_eV": -0.2, "largest_move_of_a_slab_atom_Å": 0.22, "wavenumbers_cm-1": "178i 34 54 74 120 140 143 149 199 205 228 295 314 322 330 335 337 345 353 393 396 441 470 471 496 561 572 587 590 671 747 784 802 810 821 824 885 889 900 922 973 995 1001 1045 1047 1059 1071 1109 1124 1187 1245 1316 1345 1349 1375 1412 1415 2549 2853 3010 3026 3136 3140 3151 3154 3164", "structure_Å": "Mo1 0.00 0.00 2.18; C2 -1.38 -0.06 4.10; H3 -2.46 -0.10 4.01; C4 -0.50 -1.18 4.15; H5 -0.79 -2.23 4.08; C6 0.84 -0.69 4.25; H7 1.74 -1.30 4.28; C8 0.78 0.73 4.28; H9 1.64 1.40 4.34; C10 -0.58 1.12 4.18; H11 -0.95 2.14 4.17; C12 -1.50 3.15 1.60; H13 -2.55 3.03 2.03; C14 -0.69 4.09 2.31; H15 -1.16 4.79 3.01; C16 0.75 4.18 2.10; H17 1.30 3.23 2.24; H18 1.22 5.02 2.63; C19 1.84 0.54 1.45; O20 3.15 0.53 1.80; C21 0.18 -1.87 1.42; O22 0.63 -3.11 1.78; Mo(s) -1.45 -0.93 0.08; Mo(s) -2.22 1.68 0.20; Mo(s) 1.37 -0.90 -0.11; Mo(s) 0.45 1.71 0.05; Mo(s) -3.25 4.30 0.02; Mo(s) -0.47 4.41 0.10; Mo(s) 2.22 4.26 0.04; Mo(s) 3.11 1.73 0.02; Mo(s) 4.10 -0.83 0.14; Mo(s) -0.55 -3.44 0.01; Mo(s) 2.21 -3.48 0.14"}}, "notes": ["Whatever has over nine atoms other than H is in a wider cell than the rest. Each energy is taken against its own cell's clean slab."], "run_times": ["a search for a fragment's poses with the learned potential PET-MAD (122 atoms): 1,646 s on 16 vCPUs (AMD EPYC).", "a search for a step's saddles with the learned potential PET-MAD (122 atoms): 1,616 s on 16 vCPUs (AMD EPYC).", "rev-vdW-DF2 search for a saddle and its ends in our DFT code, with the learned potential PET-MAD choosing the steps (122 atoms): 1,988 s on 16 vCPUs (AMD EPYC).", "rev-vdW-DF2 relaxation of a slab in our DFT code (100 atoms): 112 s on 16 vCPUs (AMD EPYC).", "rev-vdW-DF2 single point on a slab in our DFT code, with a search for lower electronic states, 3 runs (100 to 122 atoms): 64 to 946 s each on 16 vCPUs (AMD EPYC).", "r²SCAN+rVV10 single point on a slab in our DFT code, with a search for lower electronic states, 2 runs (100 to 122 atoms): 253 to 405 s each on 16 vCPUs (AMD EPYC).", "optB88-vdW single point on a slab in our DFT code, with a search for lower electronic states, 2 runs (100 to 122 atoms): 78 to 115 s each on 16 vCPUs (AMD EPYC).", "RPBE single point on a slab in our DFT code, with a search for lower electronic states, 2 runs (100 to 122 atoms): 63 to 130 s each on 16 vCPUs (AMD EPYC).", "searches for saddles and their ends with a learned potential, and not DFT (122 atoms): 15 s on one shared H100.", "rev-vdW-DF2 force constants of an adsorbate by finite differences in our DFT code, 4 runs (122 atoms): 1,309 to 1,803 s each on 16 vCPUs (AMD EPYC)."]}